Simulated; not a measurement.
{"formula": "Co3Ru", "space_group": "P-6m2", "property": "optical response and colour of a metal", "method": {"name": "r²SCAN", "program": "dft", "known_error": "In our tests on 21 metals, its reflectance near 633 nm missed the measured one by 4 percentage points in the median, but by 19 to 28 in copper, TiN and AuAl₂, and in an earlier test by 38 in VN."}, "notes": ["The spectrum is that of independent particles, without local fields or spin–orbit coupling. The free electrons' damping isn't calculated, but taken as 0.1 eV. The transitions between bands are smeared by 0.1 eV, and their lifetimes, which would smooth peaks and dips, are left out.", "A reflectance is a flat surface's at normal incidence, and the colour is that of its mirror reflection in daylight. They and ε are means over polarisations. The film is free-standing and has that mean ε, and the sunlight is AM1.5G. The sphere is far smaller than the wavelength, and a value for a range is a mean over photon energy.", "These are the figures of the magnetic order that is given, and can change much with that order. The plasma energy and colour can be far off if the moments are false.", "The lowest plasmon is taken as the first energy at which ε₁ rises through zero with an ε₂ under 2, or under 5 if that zero is sharp. The strongest peak of energy loss can lie far higher. Over 8 eV ε₁ often grazes zero, so the plasmon can be many eV wide, and another zero could have counted. Its energy hasn't been tested against measurement.", "The remaining notes are on the crystal's structure and ground state.", "r²SCAN puts the magnetic metals Cr, Fe and Co too low in energy beside many of their compounds, so one that has been made can seem unstable, most of all where that element is among its competing phases.", "r²SCAN can give a metal moments that are too large, or that the real one lacks, and can choose the wrong order."], "caution": "The crystal's structure or ground state is in some doubt; see the notes after the results.", "structure": {"cell": {"a": 2.574, "c": 8.062}, "sites": [["Co", "1a", 0, 0, 0], ["Co", "2h", "1/3", "2/3", 0.2428], ["Ru", "1b", 0, 0, 0.5]], "relaxed_in": "r²SCAN", "starting_structure": "an ordered model of a disordered alloy, made by putting other elements into a structure from the Materials Project or the Crystallography Open Database and relaxing it with the learned potential PET-OMat"}, "values": {"unscreened_plasma_energy_of_free_electrons_eV": 5.26, "least_unscreened_plasma_energy_over_polarisations_eV": 2.23, "polarisation_of_plasmon_and_onset": "across c", "lowest_plasmon_eV": 10.41, "interband_onset_eV": null, "reflectance_percent": {"450 nm": 70, "550 nm": 71, "633 nm": 73, "650 nm": 73}, "permittivity_at_633_nm": {"ε1": -18, "ε2": 42}, "interband_ε2": {"0.5 eV": 116, "0.75 eV": 109, "1 eV": 63, "1.25 eV": 48, "1.5 eV": 59, "2 eV": 40, "3 eV": 20, "5 eV": 5.6}, "plasmonic_quality_−ε1/ε2_at_633_nm": 0.43, "colour_CIELAB": {"L*": 88, "a*": 1, "b*": 1, "C*": 1}, "sunlight_absorbed_by_an_opaque_piece_percent": 28, "daylight_through_a_10_nm_film_percent": 10, "width_of_hyperbolic_range_eV": 0.0, "absorption_of_a_small_sphere_in_water_um2_per_um3": {"400 to 700 nm": 8.1, "700 to 1350 nm": 2.5}, "mean_interband_ε2_from_800_to_2500_nm": 76}, "ground_state": {"method": "r²SCAN", "program": "dft", "energy_above_hull_meV_per_atom": 150, "magnetic_order": "antiferromagnetic"}, "notes_on_the_results": {"notes": ["The free electrons' plasma energy is 5.26 eV (6.2 across c and 2.2 along c). The plasmon is given for light polarised across c, where the crystal conducts best. That polarisation's ε₁ first rises through zero at 1.22 eV, but with an ε₂ of 52 that is too damped to count as a plasmon. The lowest zero that is sharp, or has little loss, is the plasmon at 10.41 eV.", "For light polarised across c, the ε₂ of the transitions between bands is already over 1 at 0.3 eV, the lowest energy that is looked at, so no onset is given. A clear window, in which it stays under 1 just above the plasmon, is looked for only where the plasmon lies under 5 eV.", "The absorption of a small sphere of it in water has no strong, clear peak between 0.5 and 5 eV, but rises to 80 μm² per μm³ by 5 eV. The sphere's plasmon needs ε₁ near −3.5 and a small ε₂.", "From 0.3 eV, the lowest energy that is looked at, to 0.68 eV, ε₁ is negative for one polarisation and positive for another, and that is the widest of several such stretches. But to count as hyperbolic it has to be larger in size than ε₂ in both, and no such range is 0.05 eV wide. Within that stretch it comes nearest at 0.30 eV, where ε is −321 + 248i across c and 165 + 216i along c.", "The remaining notes are on the crystal's structure and ground state.", "Another structure of this formula, one built by analogy with a form of RuIr₃, in space group I4/mmm, lies 11 meV per atom below the crystal."]}, "run_times": {"this_property": ["r²SCAN single point with independent-particle optics (8 atoms, 1,083 k-points, 71 empty bands, spin-polarised): 50 min on 4 vCPUs (AMD EPYC)."]}}